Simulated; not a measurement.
{"formula": "Sr2NbN3", "space_group": "C2/c", "property": "dielectric response", "method": {"name": "r²SCAN perturbation theory, at 0 K", "program": "dft"}, "notes": ["The indices and the reflectance, at normal incidence, hold well below the gap and above the vibrations, and the polarisability is by Clausius and Mossotti's relation. A single permittivity is a mean over directions, and the single index and the reflectance follow from the mean electronic permittivity. The principal indices are listed lowest first, and the birefringence is their spread.", "Tensors have x along a and y in the plane of a and b, and a Born tensor is that of the atom at its site's listed position, with a row for each direction of the field. An element's sites are numbered in the structure's order.", "The listed frequencies are harmonic, at Γ and transverse, with each degenerate set given once. Stability away from Γ wasn't calculated.", "The remaining notes are on the crystal's structure and ground state.", "The gap in r²SCAN is typically 20 to 30% too narrow, by our tests."], "caution": "Some of these results are doubtful; see the notes after them.", "structure": {"cell": {"a": 6.022, "b": 11.237, "c": 12.567, "beta": 92.53}, "sites": [["Sr", "8f", 0.2301, 0.1157, 0.4227], ["Sr", "8f", 0.2414, 0.2017, 0.8578], ["Nb", "8f", 0.2333, 0.4987, 0.3368], ["N", "4e", 0, 0.5874, 0.25], ["N", "4e", 0, 0.998, 0.25], ["N", "8f", 0.1669, 0.338, 0.3749], ["N", "8f", 0.2097, 0.0929, 0.0406]], "relaxed_in": "r²SCAN", "starting_structure": "a calculated one from the Materials Project"}, "values": {"static_permittivity": 14.8, "electronic_permittivity": 5.55, "ionic_permittivity": 9.27, "refractive_index": 2.36, "principal_refractive_indices": [2.314, 2.368, 2.386], "birefringence": 0.072, "reflectance_below_the_gap": 0.163, "electronic_polarisability_Å3_per_formula_unit": 15.3, "static_permittivity_tensor": [[16.3, 0, 0.2], [0, 13.2, 0], [0.2, 0, 15.0]], "electronic_permittivity_tensor": [[5.66, 0, -0.04], [0, 5.36, 0], [-0.04, 0, 5.65]], "born_charges_e": [{"site": "Sr1", "mean": 2.31, "tensor": [[2.17, 0, -0.09], [-0.01, 2.31, -0.33], [0.13, -0.23, 2.45]]}, {"site": "Sr2", "mean": 2.58, "tensor": [[2.43, -0.08, 0.1], [-0.16, 2.85, 0.11], [-0.06, -0.15, 2.47]]}, {"site": "Nb", "mean": 3.59, "tensor": [[3.94, -0.26, -0.08], [0.29, 3.12, 0.33], [-0.12, -0.17, 3.71]]}, {"site": "N1", "mean": -2.78, "tensor": [[-3.69, 0, -1.87], [0, -1.98, 0], [-1.41, 0, -2.68]]}, {"site": "N2", "mean": -3.0, "tensor": [[-4.98, 0, 2.11], [0, -1.05, 0], [2.18, 0, -2.95]]}, {"site": "N3", "mean": -2.76, "tensor": [[-2.15, -0.61, 0.06], [-0.43, -3.98, 0.7], [0, 0.78, -2.14]]}, {"site": "N4", "mean": -2.84, "tensor": [[-2.05, 0.1, -0.12], [0.29, -2.78, 1.11], [-0.34, 1.18, -3.68]]}], "infrared_active_frequencies_cm-1": [73, 74, 100, 101, 110, 132, 138, 144, 147, 149, 170, 171, 189, 196, 197, 224, 247, 268, 282, 311, 324, 337, 340, 366, 401, 402, 508, 646, 683, 696, 700, 823, 899], "permittivity_that_each_adds": [0.22, 0.02, 0.12, 0.8, 0.46, 0.1, 0.02, 0.62, 0.0, 0.93, 1.24, 0.39, 0.88, 0.07, 0.25, 0.02, 0.22, 0.05, 0.09, 0.2, 0.32, 0.25, 0.0, 0.02, 0.04, 0.02, 0.12, 0.3, 0.29, 0.51, 0.64, 0.0, 0.04], "other_optical_frequencies_cm-1": [51, 80, 87, 101, 103, 109, 128, 130, 135, 140, 148, 160, 165, 171, 176, 184, 193, 210, 218, 255, 273, 280, 313, 350, 355, 365, 382, 392, 396, 507, 652, 674, 685, 777, 808, 904], "highest_polar_longitudinal_frequency_cm-1": 916}, "ground_state": {"method": "r²SCAN", "program": "dft", "energy_above_hull_meV_per_atom": 0, "magnetic_order": "none"}, "notes_on_the_results": {"notes": ["The k-mesh may be coarse for the vibrations. It wasn't refined further, since a small error in their forces would change the static permittivity by under 4%.", "Of the 9.27 that the ions add to the mean permittivity, 1.24 comes from the vibration at 170 cm⁻¹ (kinetic energy 52% Sr, 27% Nb and 21% N), 0.93 from that at 149 cm⁻¹ (61% Sr, 25% N and 14% Nb) and 0.88 from that at 189 cm⁻¹ (36% Sr, 34% Nb and 30% N). The lowest vibration that adds 0.1 or more is at 73 cm⁻¹ (73% Sr and 18% Nb), and adds 0.22. The polar vibrations' mean frequency, weighted by what each adds and taken over inverse squares, is 161 cm⁻¹.", "The lowest optical vibration's kinetic energy is 51% Sr, 34% Nb and 15% N, and the highest one's 99% N.", "The structure's symmetry forbids piezoelectricity.", "The remaining notes are on the crystal's structure and ground state.", "Learned potentials relaxed some other structures of this formula and put them higher, and DFT didn't calculate them, so one may still be lower."], "on_the_method": {"known_error": "In our tests against measurements, in r²SCAN, electronic permittivities over 5, in transition metals' compounds, were typically 16% too high (12 crystals), and static ones under 20 in those compounds were 13% off (10, mostly measured at room temperature)."}}, "run_times": {"this_property": ["r²SCAN DFPT Γ-point phonons, permittivity and Born charges with their ground state (24 atoms, 40 k-points, further k-points of its own for the field's response): 2.0 min on 16 vCPUs (AMD EPYC)."]}}